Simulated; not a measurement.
{"formula": "Ti5NbSn2", "space_group": "P-4m2", "property": "optical response and colour of a metal", "method": {"name": "r²SCAN", "program": "dft", "known_error": "In our tests on 21 metals, its reflectance near 633 nm missed the measured one by 4 percentage points in the median, but by 19 to 28 in copper, TiN and AuAl₂, and in an earlier test by 38 in VN."}, "notes": ["The spectrum is that of independent particles, without local fields or spin–orbit coupling. The free electrons' damping isn't calculated, but taken as 0.1 eV. The transitions between bands are smeared by 0.1 eV, and their lifetimes, which would smooth peaks and dips, are left out.", "A reflectance is a flat surface's at normal incidence, and the colour is that of its mirror reflection in daylight. They and ε are means over polarisations. The film is free-standing and has that mean ε, and the sunlight is AM1.5G. The sphere is far smaller than the wavelength, and a value for a range is a mean over photon energy.", "These are the figures of the magnetic order that is given, and can change much with that order. The plasma energy and colour can be far off if the moments are false.", "The lowest plasmon is taken as the first energy at which ε₁ rises through zero with an ε₂ under 2, or under 5 if that zero is sharp. The strongest peak of energy loss can lie far higher. Over 8 eV ε₁ often grazes zero, so the plasmon can be many eV wide, and another zero could have counted. Its energy hasn't been tested against measurement.", "The remaining notes are on the crystal's structure and ground state.", "r²SCAN can give a metal moments that are too large, or that the real one lacks, and can choose the wrong order."], "structure": {"cell": {"a": 5.3, "c": 5.195}, "sites": [["Ti", "1a", 0, 0, 0], ["Ti", "4k", 0.2511, 0.5, 0.2581], ["Nb", "1d", 0, 0, 0.5], ["Sn", "2g", 0, 0.5, 0.754]], "relaxed_in": "r²SCAN", "starting_structure": "a calculated one from the Open Quantum Materials Database"}, "values": {"unscreened_plasma_energy_of_free_electrons_eV": 2.7, "polarisation_of_plasmon_and_onset": "none, as they are those of the mean ε", "lowest_plasmon_eV": 16.97, "interband_onset_eV": null, "reflectance_percent": {"450 nm": 51, "550 nm": 54, "633 nm": 57, "650 nm": 57}, "permittivity_at_633_nm": {"ε1": -1.1, "ε2": 23}, "interband_ε2": {"0.5 eV": 66, "0.75 eV": 48, "1 eV": 39, "1.25 eV": 33, "1.5 eV": 28, "2 eV": 22, "3 eV": 15, "5 eV": 7.7}, "plasmonic_quality_−ε1/ε2_at_633_nm": 0.05, "colour_CIELAB": {"L*": 79, "a*": 1, "b*": 3, "C*": 3}, "sunlight_absorbed_by_an_opaque_piece_percent": 42, "daylight_through_a_10_nm_film_percent": 23, "width_of_hyperbolic_range_eV": 0.0, "absorption_of_a_small_sphere_in_water_um2_per_um3": {"400 to 700 nm": 15, "700 to 1350 nm": 4.7}, "mean_interband_ε2_from_800_to_2500_nm": 41}, "ground_state": {"method": "r²SCAN", "program": "dft", "energy_above_hull_meV_per_atom": 29, "magnetic_order": "ferromagnetic"}, "notes_on_the_results": {"notes": ["The free electrons' plasma energy is 2.70 eV (2.7 across c and 2.8 along c). The mean ε₁ first rises through zero at 0.42 eV, but with an ε₂ of 82 that is too damped to count as a plasmon. The lowest zero that is sharp, or has little loss, is the plasmon at 16.97 eV.", "The mean ε₂ of the transitions between bands is already over 1 at 0.3 eV, the lowest energy that is looked at, so no onset is given. A clear window, in which it stays under 1 just above the plasmon, is looked for only where the plasmon lies under 5 eV.", "At 633 nm, by axis, ε is 0.44 + 21i across c and −4.2 + 26i along c. Depending on the polarisation, it reflects 54% across c and 61% along c, a contrast of 6 points by the unrounded values.", "The absorption of a small sphere of it in water has no strong, clear peak between 0.5 and 5 eV, but rises to 53 μm² per μm³ by 5 eV. The sphere's plasmon needs ε₁ near −3.5 and a small ε₂.", "From 5.26 eV to 5.87 eV, ε₁ is negative for one polarisation and positive for another, and that is the widest of several such stretches. But to count as hyperbolic it has to be larger in size than ε₂ in both, and no such range is 0.05 eV wide. Within that stretch it comes nearest at 5.41 eV, where ε is 0.74 + 7.9i across c and −0.77 + 8.0i along c."]}, "run_times": {"this_property": ["r²SCAN single point with independent-particle optics (8 atoms, 600 k-points, 150-point k-mesh for the optics, 128 bands, k·p interpolation between the k-points, spin-polarised): 2.1 min on 4 vCPUs (AMD EPYC)."]}}